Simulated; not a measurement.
{"guest": "C", "face": "PtSi(011)", "about": "C in place of Pt, from the face inwards. That bears on whether it gathers at the face of a growing film of PtSi, or is buried in it. The face was cut from the crystal with a = 5.66, b = 3.63, c = 5.97 Å, with Si outermost.", "method": "Plane-wave PAW DFT in VASP 6.6.1, with its usual datasets at 450 eV. rev-vdW-DF2 made the structures, from the proposals of the learned potential PET-MAD. RPBE, BEEF-vdW and r²SCAN+rVV10 are single points on those, with all lengths scaled to each one's own lattice. The face is an ideal one, in a small cell with no other defect, and energies are electronic unless they say otherwise. The slab is Pt32Si32, 11.3 Å thick with its lowest 20 atoms held, in a cell of 0.79 nm² by 24.9 Å. Its k-mesh is 3×3 for structures and 4×4 shifted for energies, which are extrapolated from a Gaussian smearing of 0.2 eV, and have a dipole correction. The slab's runs have no spin, and each state was tested for a magnet from one start in rev-vdW-DF2. As the clean slab relaxed, an atom moved by 0.34 Å from the ideal cut. Against rev-vdW-DF2's, lengths are +0.7% in RPBE, +0.5% in BEEF-vdW, -0.5% in r²SCAN+rVV10. The guest is counted from CH4 less 2 H2, in the gas, and the atom that it replaces from solid Pt, which needn't be in equilibrium with this compound.", "search": "One Pt atom was replaced in each of 2 of its planes. At each site, PET-MAD relaxed 32 starts up to 1.5 Å off the site, and DFT the lowest one or two that stayed within 2.4 Å of it and left the other atoms on theirs. Any structure in which whole planes of the film had slid was set aside, even if lower, since these values are for the unfaulted film. The guest may be lower between the atoms, on top of the face, or where a neighbour has filled the site, none of which is sought here, and nor is any barrier.", "known_errors": ["Our check against measurements, mostly quoted ones, had only lone atoms in pure metals, with no halogen and only two on a lattice site. It added the interstitials' zero-point energies. For the deepest H's energy against the enthalpy of solution in the bulk, in 14 cases (H), rev-vdW-DF2 was off by a mean 0.11 eV (24% of their mean size), and by 21% in the changes between them, which met our mark. The first figure is 42% in RPBE, 52% in BEEF-vdW and 23% in r²SCAN+rVV10. For the face's state against the deepest, beside the enthalpy of segregation, in 15 cases (C, S, Si and H), rev-vdW-DF2 was off by a mean 0.29 eV (23% of their mean size), and by 56% in the changes between them, which missed our mark. The first figure is 25% in RPBE, 25% in BEEF-vdW and 30% in r²SCAN+rVV10. Those on a lattice site were off by 0.70 eV (50%) and 0.75 eV (79%), against measurements that we had marked beforehand as weak.", "In random samples, the differences between a case's states and tops moved by a mean 0.01 eV (1% of their mean size) and at most 0.10 eV, in 174 cases, with two more k-points each way in rev-vdW-DF2. Lone atoms' formation energies then moved by a mean 0.01 eV (1% of their mean size) and at most 0.14 eV, in 171 cases. The Bader charges' grid wasn't tested.", "Our DFT code, a second code with its own datasets, differed on the energies between states and tops by a mean 0.02 eV (1% of their mean size) and at most 0.14 eV, in 122 cases, and in r²SCAN+rVV10 by a mean 0.02 eV (1% of their mean size) and at most 0.15 eV, in 122 cases. It didn't repeat the formation energies.", "On lattice sites, a larger slab moved those differences in rev-vdW-DF2 by a mean 0.11 eV (13% of their mean size) and at most 0.53 eV, in 18 cases, and the formation energies by a mean 0.09 eV (5% of their mean size) and at most 0.59 eV, in 20 cases.", "Between the atoms, a larger slab moved those differences in rev-vdW-DF2 by a mean 0.08 eV (4% of their mean size) and at most 0.37 eV, in 9 cases, and the formation energies by a mean 0.05 eV (4% of their mean size) and at most 0.20 eV, in 9 cases.", "With three times the starts, on the same potential, 1 of 119 states and 1 of 15 tops were new or over 0.05 eV lower."], "sites": [{"site_under_the_outermost_atoms_Å": 1.0, "the_guest_lies": "beside or over the vacancy, rather than in it", "formation_energy_eV": {"rev-vdW-DF2": 3.91, "RPBE": 4.36, "BEEF-vdW": 3.96, "r²SCAN+rVV10": 4.24, "range": "0.45 eV, 11% of their mean size", "signs": "agree"}, "energy_over_that_at_4.0_Å_eV": {"rev-vdW-DF2": 0.07, "RPBE": 0.14, "BEEF-vdW": 0.02, "r²SCAN+rVV10": 0.08, "range": "0.12 eV, of values near zero", "signs": "too near zero to tell"}, "in_rev-vdW-DF2": {"move_off_the_site_Å": 0.94, "height_over_the_clean_face's_outermost_atoms_Å": -1.26, "nearest_neighbours_Å": {"Si": [1.86, 1.9, 1.97, 1.98], "Pt": [2.27]}, "bader_charge_e": -2.38, "largest_move_of_a_film_atom_Å": 1.07, "it_and_its_neighbours_Å": "C 0.00 0.00 -1.26; Si -1.30 0.63 -0.09; Si -0.45 -0.12 -3.10; Si 1.87 0.36 -1.75; Si 0.71 -1.28 0.08; Pt -1.45 -1.75 -1.33"}}, {"site_under_the_outermost_atoms_Å": 4.0, "the_guest_lies": "beside or over the vacancy, rather than in it", "formation_energy_eV": {"rev-vdW-DF2": 3.84, "RPBE": 4.21, "BEEF-vdW": 3.93, "r²SCAN+rVV10": 4.16, "range": "0.37 eV, 9% of their mean size", "signs": "agree"}, "in_rev-vdW-DF2": {"move_off_the_site_Å": 1.07, "height_over_the_clean_face's_outermost_atoms_Å": -4.07, "nearest_neighbours_Å": {"Si": [1.85, 1.87, 1.89], "Pt": [2.17]}, "bader_charge_e": -2.12, "largest_move_of_a_film_atom_Å": 0.71, "it_and_its_neighbours_Å": "C 0.00 0.00 -4.07; Si -1.17 1.04 -3.08; Si 1.28 -0.97 -3.12; Si -0.10 0.06 -5.96; Pt 1.51 1.55 -4.23"}}], "run_times": ["rev-vdW-DF2 single points on a crystal at several volumes in VASP, 2 runs (1 to 8 atoms): 353 to 790 s each on 16 vCPUs (AMD EPYC, Intel Xeon).", "RPBE single points on a crystal at several volumes in VASP, 2 runs (1 to 8 atoms): 21 to 208 s each on 16 vCPUs (AMD EPYC).", "BEEF-vdW single points on a crystal at several volumes in VASP, 2 runs (1 to 8 atoms): 467 to 862 s each on 16 vCPUs (AMD EPYC).", "r²SCAN+rVV10 single points on a crystal at several volumes in VASP, 2 runs (1 to 8 atoms): 132 to 845 s each on 16 vCPUs (AMD EPYC).", "a search with the learned potential PET-MAD, 3 runs (64 atoms): 53 to 75 s each on 16 vCPUs (AMD EPYC, Intel Xeon).", "rev-vdW-DF2 relaxation of a slab in VASP, with the learned potential PET-MAD choosing the steps, 6 runs (64 atoms): 517 to 1,079 s each on 16 vCPUs (AMD EPYC, Intel Xeon).", "rev-vdW-DF2 single point on a slab in VASP, with Bader's charges by critic2, 3 runs (64 atoms): 338 to 480 s each on 16 vCPUs (AMD EPYC).", "RPBE, BEEF-vdW and r²SCAN+rVV10 single points on a slab in VASP, 3 runs (64 atoms): 1,280 to 2,130 s each on 16 vCPUs (AMD EPYC, Intel Xeon).", "rev-vdW-DF2 test for spin in VASP, 3 runs (64 atoms): 1,245 to 2,669 s each on 16 vCPUs (AMD EPYC).", "rev-vdW-DF2 relaxation of a molecule, and its single points in four functionals, in VASP, 2 runs (2 to 5 atoms): 132 to 153 s each on 16 vCPUs (AMD EPYC)."]}